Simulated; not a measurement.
{"formula": "RbPb2Cl5", "space_group": "P2_1/c", "property": "the gap in a hybrid made for molecules, with unscreened exchange at long range", "method": {"name": "a long-range corrected hybrid, starting from the crystal as relaxed in r²SCAN+rVV10", "program": "dft", "settings": {"hybrid": "CAM-B3LYP"}, "run_in": "CAM-B3LYP", "as_run": ["The DFT code calculated the crystal as relaxed in r²SCAN+rVV10, with no atom moved, in CAM-B3LYP, which has 19% exact exchange at short range and 65% at long range, with parameters fitted to molecules."], "in_general": "CAM-B3LYP (Yanai et al., 2004) and LC-ωPBE (Vydrov and Scuseria, 2006) lack a crystal's screening. Spin–orbit coupling and zero-point motion are left out. Allowing for those, in our tests CAM-B3LYP's gaps were 1 to 3 eV too wide in semiconductors and main-group oxides, and LC-ωPBE's 4 to 5, reaching 5 and 7 with partly filled d shells. CAM-B3LYP was within about 1 eV in alkali halides and alkaline-earth fluorides. The DFT code gives the levels and the moments. Our own scripts find the band edges, taking levels between the k-mesh's points from a like hybrid of shorter range.", "caveats": ["Spin–orbit coupling, which is left out, may narrow this gap. In our tests on 186 insulators with lead, pooled over methods from PBE and r²SCAN to hybrids and G₀W₀, it took 0.3 eV off the gap in the median, and up to 1.4."]}, "notes": ["The DFT code calculated the crystal as relaxed in r²SCAN+rVV10, with no atom moved, in CAM-B3LYP, which has 19% exact exchange at short range and 65% at long range, with parameters fitted to molecules."], "structure": {"cell": {"a": 8.969, "b": 7.933, "c": 12.452, "beta": 90.12}, "sites": [["Rb", "4e", 0.0097, 0.0602, 0.3322], ["Pb", "4e", 0.2485, 0.566, 0.4935], ["Pb", "4e", 0.4941, -0.0138, 0.6748], ["Cl", "4e", 0.0414, 0.1808, 0.0753], ["Cl", "4e", 0.2768, 0.152, 0.8102], ["Cl", "4e", 0.2712, 0.6859, 0.7212], ["Cl", "4e", 0.2825, 0.5418, 0.9985], ["Cl", "4e", 0.4569, 0.1676, 0.0966]], "relaxed_in": "r²SCAN+rVV10", "starting_structure": "a guess, made by putting other elements into another crystal's structure, and relaxing or resizing it with learned potentials"}, "values": {"band_gap_by_CAM-B3LYP_in_eV": 7.37}, "notes_on_the_results": {"notes": ["Band gap (CAM-B3LYP): 7.37 eV, indirect, from Γ to a point near k = (0.05, 0.42, 0.36). The least direct gap is 7.52 eV, at a point near k = (0.05, 0.24, 0.14). Spin–orbit coupling, which is left out, may narrow this gap. In our tests on 186 insulators with lead, pooled over methods from PBE and r²SCAN to hybrids and G₀W₀, it took 0.3 eV off the gap in the median, and up to 1.4. r²SCAN+rVV10's own gap is 4.02 eV, and its least direct gap is 4.16 eV. Here k is in the reciprocal axes of the conventional cell."]}, "run_times": {"this_calculation": ["CAM-B3LYP single point (32 atoms, 8 k-points): 4.4 min on 32 vCPUs (Intel Xeon).", "The DFT code, double-range-separated hybrid single point with band energies (32 atoms, 8 k-points, bands at 6 k-points): 4.7 min on 32 vCPUs (AMD EPYC).", "Together these used 4.8 vCPU-hours."]}}